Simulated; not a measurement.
{"fragment": "CHC", "formula": "C2H", "face": "RhAl(110)", "about": "Part of a network of reactions for the thermal atomic layer deposition of RhAl on itself. The slab was cut from the crystal at rev-vdW-DF2's lattice (a = 2.990 Å), and is 6.4 Å thick, with its lowest 50% of atoms held and Al and Rh outermost. In rev-vdW-DF2 it had the lowest surface energy of 8 endings of 5 low-index faces that aren't polar, each in its smallest cell, at chemical potentials midway between those of the film's equilibria with its two neighbouring solids. In rev-vdW-DF2's tests of this slab with Cl, CO and an adatom, a finer k-mesh than the energies' moved an energy of adsorption by up to 0.04 eV (2.3%), a wider cell (where the site was the same) by 0.009 eV (0.5%), and more held layers by 0.06 eV (3.7%), where the percentages are of those energies' mean size.", "method": "Plane-wave PAW DFT. rev-vdW-DF2 made the structures and vibrations, from starts that learned potentials proposed, and r²SCAN+rVV10, optB88-vdW and RPBE are single points on those structures. optB88-vdW is close kin to rev-vdW-DF2, so their agreement shows little, and RPBE has no dispersion, so it binds large fragments too weakly. A star marks what is adsorbed. Each fragment is alone in its cell on a clean face, where a film that grows is crowded and rough. Energies are electronic, with no zero-point energy unless they say so. The slab is Al32Rh32, with its lowest 32 atoms held, in a cell of 1.01 nm² by 22.5 Å, with a dipole correction. Its k-mesh is 2×2 shifted for structures and 3×3 for energies, which are extrapolated from a Gaussian smearing of 0.2 eV. Each energy had a search for lower electronic states. rev-vdW-DF2's also tested for a magnet, and the other methods have spin only where it found one. Free molecules and solids were relaxed in rev-vdW-DF2 too, in cells and meshes of their own, and each method has one cutoff for them and the slab. Atoms count as bonded within 1.22 times the sum of their covalent radii plus 0.1 Å, and hollows of different stacking aren't told apart. Wavenumbers are with the slab held still, so by the reduced mass the stretch of a bond to one of its atoms is too low, by up to about half where that atom is much the lighter.", "search": "The learned potential PET-MAD relaxed 40 starts, which were made by docking it at random sites. It then tried 16 changes to the lowest. Another learned potential relaxed 96 more starts. DFT relaxed 3 of the proposed structures.", "known_errors": ["Against 9 binding energies of H, O and small molecules on Ru, Rh and Ir, derived from measurements, the mean absolute error was 0.33 eV (29% of the mean size) in rev-vdW-DF2, 0.49 (43%) in r²SCAN+rVV10, 0.33 (29%) in optB88-vdW and 0.29 (25%) in RPBE. In rev-vdW-DF2, all of them were too strong. RPBE's error is mostly that of NH₃ and two alkanes, which it binds too weakly or not at all. In rev-vdW-DF2, 7 differences between them of over 0.2 eV (0.61 on average) were 25% off, and 100% had the right sign. So rev-vdW-DF2 missed our pass mark (0.2 eV and 25%, with differences under 50% off and 85% right in sign). Trends between faces are barely tested. No measured case had a halogen, a precursor or a large ligand, or was on Mo or a compound.", "A random 75 early fragments were searched again, about three times as hard and from another seed. In rev-vdW-DF2 that found a state over 0.1 eV lower (3% of a mean formation energy) in 6 of them, by at most 0.8 eV. The larger ones among them had had about 50 to 65 starts on PET-MAD, where later ones have 112."], "formation_energy_eV": {"reaction": "2 CH4(g) → CHC* + 3.5 H2(g)", "rev-vdW-DF2": 3.07, "r²SCAN+rVV10": 3.29, "optB88-vdW": 3.1, "RPBE": 3.76, "range": "0.69 eV, 21% of their mean size (0.22 eV without RPBE)", "signs": "agree"}, "in_rev-vdW-DF2": {"bonded": "C to 1 Al and 2 Rh (×2)", "bonds_to_the_slab_Å": {"C1–Al(s)": [1.93], "C1–Rh(s)": [2.2, 2.2], "C2–Rh(s)": [2.26, 2.26], "C2–Al(s)": [2.33]}, "own_bonds_Å": {"C1–C2": 1.33, "C2–H3": 1.09}, "bader_charge_e": -1.2, "bader_charges_e": {"C1": -0.8, "C2": -0.51, "H3": 0.11}, "work_function_eV": {"clean": 5.05, "with_it": 4.88}, "d_band_centre_of_the_bonded_atoms_when_clean_eV": -1.61, "largest_move_of_a_slab_atom_Å": 0.31, "wavenumbers_cm-1": "225 279 303 413 434 694 870 1491 3074", "poses_and_their_eV_above_it_on_the_structures_mesh": [["C to 1 Al and 2 Rh (×2)", 0.0], ["C to 1 Al and 2 Rh; C to 1 Al and 1 Rh", 0.17], ["C to 2 Al and 1 Rh (×2)", 0.27]], "structure_Å": "C1 0.00 0.00 1.31; C2 -1.07 0.75 1.57; H3 -1.54 1.08 2.50; Al(s) 1.28 -0.90 0.19; Rh(s) -1.52 -0.66 -0.13; Rh(s) 0.12 1.65 -0.13; Al(s) -2.48 1.75 0.01"}, "run_times": ["a search for a fragment's poses with the learned potential PET-MAD (67 atoms): 75 s on 16 vCPUs (AMD EPYC).", "relaxations with a learned potential, and not DFT (67 atoms): 9 s on one shared H100.", "rev-vdW-DF2 relaxation of a slab, 4 runs (64 to 67 atoms): 21 to 68 s each on 16 vCPUs (AMD EPYC, Intel Xeon).", "rev-vdW-DF2 single point on a slab, with a search for lower electronic states, 3 runs (64 to 67 atoms): 12 to 162 s each on 16 vCPUs (AMD EPYC).", "r²SCAN+rVV10 single point on a slab, with a search for lower electronic states, 2 runs (64 to 67 atoms): 55 to 75 s each on 16 vCPUs (AMD EPYC).", "optB88-vdW single point on a slab, with a search for lower electronic states, 2 runs (64 to 67 atoms): 19 to 35 s each on 16 vCPUs (AMD EPYC).", "RPBE single point on a slab, with a search for lower electronic states, 2 runs (64 to 67 atoms): 16 to 65 s each on 16 vCPUs (AMD EPYC, Intel Xeon).", "rev-vdW-DF2 force constants of an adsorbate by finite differences in the DFT code (67 atoms): 137 s on 16 vCPUs (Intel Xeon)."]}